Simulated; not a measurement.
{"formula": "Hf3Mo2Ga3", "space_group": "P6_3/mcm", "property": "optical response and colour of a metal", "method": {"name": "r²SCAN", "program": "dft", "known_error": "In our tests on 21 metals, its reflectance near 633 nm missed the measured one by 4 percentage points in the median, but by 19 to 28 in copper, TiN and AuAl₂, and in an earlier test by 38 in VN."}, "notes": ["The spectrum is that of independent particles, without local fields or spin–orbit coupling. The free electrons' damping isn't calculated, but taken as 0.1 eV. The transitions between bands are smeared by 0.1 eV, and their lifetimes, which would smooth peaks and dips, are left out.", "A reflectance is a flat surface's at normal incidence, and the colour is that of its mirror reflection in daylight. They and ε are means over polarisations. The film is free-standing and has that mean ε, and the sunlight is AM1.5G. The sphere is far smaller than the wavelength, and a value for a range is a mean over photon energy.", "The lowest plasmon is taken as the first energy at which ε₁ rises through zero with an ε₂ under 2, or under 5 if that zero is sharp. The strongest peak of energy loss can lie far higher. Over 8 eV ε₁ often grazes zero, so the plasmon can be many eV wide, and another zero could have counted. Its energy hasn't been tested against measurement."], "structure": {"cell": {"a": 7.811, "c": 5.288}, "sites": [["Hf", "6g", 0.251, 0, 0.25], ["Mo", "4d", "1/3", "2/3", 0], ["Ga", "6g", 0.6011, 0, 0.25]], "relaxed_in": "r²SCAN", "starting_structure": "a guess, made by putting other elements into another crystal's structure, and relaxing or resizing it with learned potentials"}, "values": {"unscreened_plasma_energy_of_free_electrons_eV": 2.43, "least_unscreened_plasma_energy_over_polarisations_eV": 2.21, "polarisation_of_plasmon_and_onset": "along c", "lowest_plasmon_eV": 18.75, "interband_onset_eV": null, "reflectance_percent": {"450 nm": 52, "550 nm": 53, "633 nm": 55, "650 nm": 55}, "permittivity_at_633_nm": {"ε1": 4.3, "ε2": 25}, "interband_ε2": {"0.5 eV": 47, "0.75 eV": 31, "1 eV": 28, "1.25 eV": 31, "1.5 eV": 33, "2 eV": 24, "3 eV": 16, "5 eV": 9.5}, "colour_CIELAB": {"L*": 78, "a*": 1, "b*": 1, "C*": 2}, "sunlight_absorbed_by_an_opaque_piece_percent": 45, "daylight_through_a_10_nm_film_percent": 20, "width_of_hyperbolic_range_eV": 0.0, "absorption_of_a_small_sphere_in_water_um2_per_um3": {"400 to 700 nm": 13, "700 to 1350 nm": 3.8}, "mean_interband_ε2_from_800_to_2500_nm": 32}, "ground_state": {"method": "r²SCAN", "program": "dft", "energy_above_hull_meV_per_atom": 0, "magnetic_order": "none"}, "notes_on_the_results": {"notes": ["The free electrons' plasma energy is 2.43 eV (2.2 across c and 2.8 along c). The plasmon is given for light polarised along c, where the crystal conducts best. That polarisation's ε₁ first rises through zero at 0.44 eV, but with an ε₂ of 36 that is too damped to count as a plasmon. The lowest zero that is sharp, or has little loss, is the plasmon at 18.75 eV.", "For light polarised along c, the ε₂ of the transitions between bands is already over 1 at 0.3 eV, the lowest energy that is looked at, so no onset is given. A clear window, in which it stays under 1 just above the plasmon, is looked for only where the plasmon lies under 5 eV.", "At 633 nm, depending on the polarisation, it reflects 56% across c and 51% along c, a contrast of 5 points.", "The absorption of a small sphere of it in water has no strong, clear peak between 0.5 and 5 eV, but rises to 51 μm² per μm³ by 5 eV. The sphere's plasmon needs ε₁ near −3.5 and a small ε₂.", "From 4.23 eV to 5.29 eV, ε₁ is negative for one polarisation and positive for another, and that is the widest of several such stretches. But to count as hyperbolic it has to be larger in size than ε₂ in both, and no such range is 0.05 eV wide. Within that stretch it comes nearest at 4.80 eV, where ε is 2.1 + 9.5i across c and −2.6 + 9.1i along c."]}, "run_times": {"this_property": ["r²SCAN single point with independent-particle optics (16 atoms, 288 k-points, 281 bands, k·p interpolation between the k-points): 6.6 min on 4 vCPUs (Intel Xeon)."]}}